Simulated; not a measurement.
{"formula": "LiSiBO4", "space_group": "I-4", "property": "Pockels effect", "method": {"name": "r²SCAN perturbation theory for χ⁽²⁾, the Raman tensors, the Born charges and the vibrations at Γ, in a clamped cell at 0 K and at low optical frequency", "program": "The DFT code for χ⁽²⁾, the Raman tensors and the refractive indices for the vibrations, the Born charges and the clamped permittivity for the crystal's structure, with our own scripts for combining those by Veithen, Gonze and Ghosez's formula", "known_error": "In our tests on ten bulk crystals with gaps over 1.5 eV in r²SCAN, a main entry was typically 16% from the measured one and 0.6 to 1.3 times it, but three or four times off against films of AlN and GaN, and other entries were rougher."}, "notes": ["r is in Voigt's notation, with x, y and z along a, b and c. Symmetry gives the entries that aren't listed, and all change sign in the inverted crystal.", "Each largest value is over all polarisations of the light and directions of the field. The field's sense, which isn't given, is the one that makes r positive, and its parts' signs follow that.", "A field E changes the refractive index n by −n³rE/2.", "The remaining notes are on the crystal's structure and ground state.", "The gap in r²SCAN is typically 20 to 30% too narrow, by our tests."], "structure": {"cell": {"a": 4.391, "c": 6.829}, "sites": [["Li", "2a", 0, 0, 0], ["Si", "2b", 0, 0, 0.5], ["B", "2c", 0, 0.5, 0.25], ["O", "8g", 0.1552, 0.2719, 0.3719]], "relaxed_in": "r²SCAN", "starting_structure": "a calculated one from the Materials Project"}, "values": {"largest_r_pm_per_V": 0.43, "largest_n3r_pm_per_V": 1.82, "largest_n3r_over_the_permittivity_along_the_field_pm_per_V": 0.27, "of_the_largest_r": {"light_polarised": "at θ = 90° from z and φ = 23° from x", "field": "along c", "electrons_part_pm_per_V": -0.16, "ions_part_pm_per_V": 0.6, "clamped_permittivity_along_the_field": 6.7, "vibrations_that_give_most": [{"frequency_cm-1": 288, "part_pm_per_V": 0.26, "kinetic_energy": "93% on Li"}, {"frequency_cm-1": 939, "part_pm_per_V": 0.21, "kinetic_energy": "55% on O and 40% on B"}, {"frequency_cm-1": 521, "part_pm_per_V": 0.11, "kinetic_energy": "62% on O and 37% on Si"}]}, "of_the_largest_n3r_over_the_permittivity": {"light_polarised": "at θ = 69° from z and φ = 23° from x", "field": "at θ = 35° from z and φ = −28° from x", "refractive_index": 1.616, "r_pm_per_V": 0.41, "electrons_part_pm_per_V": -0.09, "ions_part_pm_per_V": 0.5, "clamped_permittivity_along_the_field": 6.32, "vibrations_that_give_most": [{"frequency_cm-1": 288, "part_pm_per_V": 0.19, "kinetic_energy": "93% on Li"}, {"frequency_cm-1": 939, "part_pm_per_V": 0.15, "kinetic_energy": "55% on O and 40% on B"}]}, "r_pm_per_V": {"r63": -0.31, "r13": -0.3, "r51": -0.27, "r41": 0.03}, "electrons_parts_pm_per_V": {"r63": 0.27, "r13": -0.05, "r51": -0.05, "r41": 0.27}, "ions_parts_pm_per_V": {"r63": -0.58, "r13": -0.25, "r51": -0.22, "r41": -0.24}, "refractive_indices_for_light_polarised": {"across c": 1.614, "along c": 1.625}}, "ground_state": {"method": "r²SCAN", "program": "dft", "energy_above_hull_meV_per_atom": 0, "magnetic_order": "none"}, "notes_on_the_results": {"notes": ["The electrons' response keeps r²SCAN's own gap, which is about 7.4 eV on its k-mesh, though a mesh can miss the band edges. The cell is clamped, as above its acoustic resonances, so the part that a piezoelectric strain adds is left out.", "The product n³r is largest for about the same light and field as r.", "The structure was relaxed with older ones. The vibrations and the Born charges have the older ones too."]}, "run_times": {"this_property": ["r²SCAN DFPT Γ-point phonons, permittivity and Born charges with their ground state (7 atoms, 128 k-points, further k-points of its own for the field's response): 18 s on 4 vCPUs (AMD EPYC).", "r²SCAN DFPT Raman tensors and χ⁽²⁾ with their ground state (7 atoms, 4×4×4 k-mesh, further k-points of its own for the field's response): 14 s on 16 vCPUs (Intel Xeon).", "Together these used 4.9 vCPU-minutes."]}}